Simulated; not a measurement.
{"formula": "Nb2RhIrGe2", "space_group": "Pm", "property": "elastic stiffness", "method": {"name": "r²SCAN, from the stresses under strains of about 1% with the atoms relaxed, at 0 K", "program": "dft", "known_error": "In our tests of r²SCAN on semiconductors and insulators without moments, the bulk modulus was typically 6% from the measured one (167 crystals), and the shear modulus 4%, mostly too high (57)."}, "notes": ["The constants are the independent ones, in Voigt's notation, with x along a and y in the plane of a and b.", "The first three moduli are a polycrystal's, as Hill's means of Reuss's and Voigt's bounds, and they give the sound speeds and the Debye temperature. The hydrostatic bulk modulus is a single crystal's, in the limit of zero pressure. The minimum conductivity is Cahill's estimate of what vibrations alone would carry in the same solid fully disordered, at high temperature, and isn't the crystal's.", "An elastically stable crystal can still have unstable vibrations.", "The values leave out spin–orbit coupling.", "The remaining notes are on the crystal's structure and ground state.", "In an intermetallic compound, boride, carbide or silicide of a transition metal, the gap in r²SCAN can be too wide as well as too narrow."], "structure": {"cell": {"a": 7.304, "b": 4.217, "c": 13.985, "beta": 100.03}, "sites": [["Nb", "1a", 0, 0, 0], ["Nb", "1a", 0.2487, 0, 0.7499], ["Nb", "1a", 0.4988, 0, 0.5003], ["Nb", "1a", 0.7496, 0, 0.2488], ["Nb", "1b", 0.0014, 0.5, 0.5005], ["Nb", "1b", 0.2494, 0.5, 0.2487], ["Nb", "1b", 0.5001, 0.5, 0.0007], ["Nb", "1b", 0.7515, 0.5, 0.7508], ["Rh", "1a", 0.1872, 0, 0.5628], ["Rh", "1a", 0.6876, 0, 0.0617], ["Rh", "1a", 0.9376, 0, 0.8131], ["Rh", "1b", 0.1868, 0.5, 0.0617], ["Ir", "1a", 0.4374, 0, 0.3122], ["Ir", "1b", 0.4376, 0.5, 0.813], ["Ir", "1b", 0.688, 0.5, 0.5628], ["Ir", "1b", 0.9373, 0.5, 0.3124], ["Ge", "1a", 0.1252, 0, 0.3756], ["Ge", "1a", 0.3744, 0, 0.1236], ["Ge", "1a", 0.6265, 0, 0.8756], ["Ge", "1a", 0.8766, 0, 0.626], ["Ge", "1b", 0.1237, 0.5, 0.8753], ["Ge", "1b", 0.3736, 0.5, 0.625], ["Ge", "1b", 0.6249, 0.5, 0.375], ["Ge", "1b", 0.8745, 0.5, 0.1236]], "relaxed_in": "r²SCAN", "starting_structure": "a calculated one from the Open Quantum Materials Database"}, "values": {"bulk_modulus_GPa": 197, "shear_modulus_GPa": 80.3, "young_modulus_GPa": 212, "poisson_ratio": 0.32, "elastically_stable": true, "elastic_constants_GPa": {"C11": 315, "C12": 144, "C13": 132, "C22": 315, "C23": 131, "C33": 328, "C44": 72.3, "C55": 72.4, "C66": 85.1, "C15": -18.0, "C25": 18.1, "C35": 0.0, "C46": 18.1}, "density_g_per_cm3": 9.81, "hydrostatic_bulk_modulus_GPa": 197, "bulk_modulus_bounds_GPa": [197, 197], "shear_modulus_bounds_GPa": [77.9, 82.6], "universal_anisotropy_index": 0.3, "bulk_over_shear_modulus": 2.45, "young_moduli_along_x_y_z_GPa": [222, 222, 252], "linear_compressibilities_along_x_y_z_per_TPa": [1.69, 1.69, 1.69], "longitudinal_sound_speed_km_per_s": 5.57, "transverse_sound_speed_km_per_s": 2.86, "mean_sound_speed_km_per_s": 3.2, "debye_temperature_K": 366, "minimum_lattice_thermal_conductivity_W_per_m_K": 0.93}, "ground_state": {"method": "r²SCAN", "program": "dft", "energy_above_hull_meV_per_atom": 3, "magnetic_order": "none"}, "run_times": {"this_property": ["r²SCAN relaxation in a fixed cell for the elastic constants, 8 runs (24 atoms, 140 k-points, 4 steps): 2.1 to 3.7 min each on 16 vCPUs (Intel Xeon), summing to 26 min."]}}